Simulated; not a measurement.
{"formula": "Ni8InSn2", "space_group": "Immm", "property": "Mössbauer parameters", "of": {"nucleus": "119Sn"}, "method": {"name": "r²SCAN", "program": "dft", "known_error": "In our tests its isomer shifts missed 27 measured ones by 0.12 mm/s on average, and its splittings were typically a quarter off, and too large for tin(II)."}, "notes": ["The parameters are for atoms at rest. Velocities are for the γ ray of 23.87 keV. The splitting has the sign of eQVzz, for the excited level's tabulated quadrupole moment Q of −132 mb (Stone, IAEA, INDC(NDS)-0833, 2021).", "The hyperfine field rests on the calculated magnetic order, leaves out its orbital and dipolar parts, and isn't given as a value. At Sb in Pd₂MnSb it was 15% too large (Phys. Rev. C 13, OSTI 7362589).", "The isomer shift is against CaSnO₃ or SnO₂, from the density at the nucleus by a straight line that is fitted to the measured shifts of 27 sites. How well it ranks similar crystals hasn't been tested.", "Spin–orbit coupling is left out, which can move the gradients at and beside In and Sn. In our tests it moved some heavy elements' by next to nothing, and Bi's in Bi₂Se₃ by over half.", "The gradients are those of the magnetic state, whose order, uneven filling of the orbitals or slight distortion can give a site a gradient or an asymmetry that the structure's symmetry forbids."], "caution": "The crystal's structure or ground state is in some doubt; see the notes after the results.", "values": {"sites": {"Sn": {"isomer_shift_mm_per_s": 1.51, "quadrupole_splitting_mm_per_s": 0.74, "Vzz_1e21_V_per_m2": -8.87, "asymmetry": 0.18, "Vzz_axis": "along b", "contact_hyperfine_field_T": null}}}, "structure": {"cell": {"a": 3.652, "b": 7.326, "c": 11.026}, "sites": [["Ni", "4g", 0, 0.2435, 0], ["Ni", "4i", 0, 0, 0.1737], ["Ni", "8l", 0, 0.2538, 0.3295], ["In", "2b", 0, 0.5, 0.5], ["Sn", "4j", 0.5, 0, 0.3472]], "relaxed_in": "r²SCAN", "starting_structure": "a calculated one from the Alexandria database"}, "ground_state": {"method": "r²SCAN", "program": "dft", "energy_above_hull_meV_per_atom": 90, "magnetic_order": "ferromagnetic", "kind_of_order_is_decided_in_this_method": false}, "notes_on_the_results": {"notes": ["At Sn the calculation gives a contact hyperfine field of −0.1 T, counted as positive along the crystal's net spin moment.", "By Löwdin's projections, Sn's valence shell holds 1.46 s and 3.01 p electrons, of which the p orbital along the axis of Vzz holds 1.09 electrons, and the two across it 0.96 each on average. These counts move charge from anions to cations, so they compare only between sites with like neighbours, and to about 0.03 electron. In our tests an imbalance of under 0.2 electron followed the gradient poorly. In a few test crystals an s electron was worth about +3.6 mm/s of shift, and a p electron −0.4.", "The remaining notes are on the crystal's structure and ground state.", "The magnetic order is undecided, since the lowest states are too close to rank with confidence. DFT often gives a metal weak moments that the real one lacks, so this one's may not be real."]}, "run_times": {"this_property": ["r²SCAN single point with electric field gradients, 2 runs (11 atoms, spin-polarised): 2.7 min (675 k-points) and 4.0 min (1,152 k-points) on 16 vCPUs (Intel Xeon).", "r²SCAN single point (11 atoms, 675 k-points, spin-polarised): 2.2 min on 16 vCPUs (Intel Xeon).", "Together these used 2.4 vCPU-hours."]}}